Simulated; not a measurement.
{"formula": "Li3Mg2F7", "space_group": "Cmc2_1", "property": "effective masses", "method": {"name": "r²SCAN without spin–orbit coupling or phonons, as the bare bands' conductivity masses, averaged over each edge's carriers at 300 K", "program": "The DFT code and BoltzTraP2 26.3.1", "known_error": "We have no test on bands as narrow as its holes', whose masses depend strongly on the functional, and whose real carriers often hop as small polarons, while in our tests the electrons' masses of 12 semiconductors were 8% off HSE06's."}, "notes": ["A carrier's mass is the harmonic mean over directions.", "The distance to the next band is the least at one k-point, among the states within 0.1 eV of the edge.", "A density-of-states mass gives the effective density of states at 300 K, and can lie under the conductivity mass where a band isn't parabolic.", "The remaining notes are on the crystal's structure and ground state.", "The gap of a halide in r²SCAN is typically 25 to 35% too narrow, by our tests."], "structure": {"cell": {"a": 17.777, "b": 5.07, "c": 5.194}, "sites": [["Li", "4a", 0, 0.2484, 0], ["Li", "8b", 0.2031, 0.2738, 0.0788], ["Mg", "8b", 0.1048, 0.2476, 0.5297], ["F", "4a", 0, 0.1173, 0.6036], ["F", "8b", 0.0758, 0.4194, 0.2037], ["F", "8b", 0.1349, 0.0806, 0.8527], ["F", "8b", 0.2074, 0.3757, 0.453]], "relaxed_in": "r²SCAN", "starting_structure": "a calculated one from the Alexandria database"}, "values": {"electron_mass_mₑ": 0.66, "electron_masses_by_direction_mₑ": {"along c": 0.64, "along b": 0.66, "along a": 0.67}, "electron_density_of_states_mass_mₑ": 0.65, "effective_density_of_conduction_states_at_300_K_per_cm3": 1.3e+19, "conduction_bottom_at": "Γ", "distance_to_the_next_conduction_band_eV": 1.57, "hole_mass_mₑ": 16, "hole_masses_by_direction_mₑ": {"along a": 13, "along b": 14, "along c": 24}, "hole_density_of_states_mass_mₑ": 11, "effective_density_of_valence_states_at_300_K_per_cm3": 9e+20, "valence_top_at": "Γ", "distance_to_the_next_valence_band_eV": 0.0}, "ground_state": {"method": "r²SCAN", "program": "dft", "energy_above_hull_meV_per_atom": 35, "magnetic_order": "none"}, "run_times": {"this_property": ["r²SCAN single point with band energies, 5 runs (24 atoms, 48 k-points): from 12 s (bands at 50 k-points) to 50 s (bands at 320 k-points) on 16 vCPUs, summing to 2.1 min.", "BoltzTraP2, band interpolation and Boltzmann transport (24 atoms, 11 bands, 210 irreducible k-points): 8 s on 4 vCPUs (AMD EPYC).", "Together these used 35 vCPU-minutes."]}}